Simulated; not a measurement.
{"formula": "TiVAl6", "space_group": "P4/mmm", "property": "magnetic ground state among collinear orders", "method": {"name": "r²SCAN", "program": "dft", "known_error": "On metals of V to Ni other than oxides and halides in our tests, it told rightly whether a magnet has a net moment or is an antiferromagnet in 82 of 96, made strong magnets' net moments 14% too large on average, and gave moments to 13 of 22 that have no magnetic order. Its competing phases and elements may have used any of our builds. Put on one zero, their energies agreed within 0.13 meV per atom in nine of ten, but about one magnetic run in fifty ended in another state."}, "notes": ["The moments are spins alone, and a site's is that within a sphere whose radius is about 0.4 of its atom's shortest bond.", "The polarisation is averaged over about 0.1 eV.", "Moments that are too large can reverse the polarisation's sign, as they do in iron.", "In our tests r²SCAN made most magnetic metals' net moments too large, a few by over half. A weak moment can be several times too large, and even a large one may not be real."], "caution": "Some of these results are doubtful; see the notes after them.", "structure": {"cell": {"a": 3.967, "c": 7.754}, "sites": [["Ti", "1a", 0, 0, 0], ["V", "1b", 0, 0, 0.5], ["Al", "1c", 0.5, 0.5, 0], ["Al", "1d", 0.5, 0.5, 0.5], ["Al", "4i", 0, 0.5, 0.2569]], "relaxed_in": "r²SCAN", "starting_structure": "a calculated one from the Alexandria database"}, "values": {"magnetic_order": "ferromagnetic", "kind_of_order_is_decided_in_this_method": true, "net_moment_μB_per_formula_unit": 2.21, "magnetisation_T": 0.21, "site_moments_μB": {"Ti": 0.12, "V": 1.81}, "spin_polarisation_at_fermi_level_percent": 35, "list_of_orders": [{"order": "parallel spins", "energy_meV_per_magnetic_atom": 0}, {"order": "spins opposed in none of the V–V pairs at 3.97 Å and all at 7.75 Å", "energy_meV_per_magnetic_atom": 7.7}, {"order": "spins opposed in 1/4 of the V–V pairs at 3.97 Å and all at 7.75 Å", "energy_meV_per_magnetic_atom": 76}, {"order": "spins opposed in half of the V–V pairs at 3.97 Å and all at 7.75 Å (1.4 μB on V)", "energy_meV_per_magnetic_atom": 95}, {"order": "spins opposed in all of the V–V pairs at 3.97 Å and all at 7.75 Å", "energy_meV_per_magnetic_atom": 101}]}, "ground_state": {"method": "r²SCAN", "program": "dft", "energy_above_hull_meV_per_atom": 74}, "notes_on_the_results": {"notes": ["By their coarse meshes of k-points, the list's energies can be several meV off.", "Another structure of this formula, one built by analogy with a form of TiTaAl₆, in space group P4/mmm too but with its atoms arranged differently, lies 66 meV per atom below the crystal.", "This is the lowest state found from eight collinear starts. The list's distances and energies, per V, are from rougher runs with fewer k-points, on the structure relaxed from parallel spins. With the full k-points, and relaxed only where that promised a gain, the best other state lies 15.4 meV per V higher. The list leaves out further states, from +103 up."]}}